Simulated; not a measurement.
{"series": "A metal's adatom takes a ligand from the terrace and desorbs (the metal and its face: Ag on Ag(111); the element that it takes: Br; the atoms of that element that it already has: 1; its other ligands, which are O atoms: 0)", "what_changes": "the atoms of that element on the cell's terrace", "about": "These values are gathered from the members' own records, and the series may have further members that aren't given here. A pair of members is compared in the methods that have both. The methods disagree on it if two put it in opposite orders, each by more than any stated margin, and it's otherwise too close to tell if one is within that margin. Signs are counted likewise. A percentage is null where the mean size is within the margin. Agreement between methods doesn't show that they're right.", "quantities": [{"quantity": "the barrier to the ligand's uptake, from the lowest earlier minimum, in eV", "methods_and_checks": ["Plane-wave PAW DFT on slabs in the DFT code, with no zero-point terms. A learned potential proposed the structures, r²SCAN+rVV10 converged them, and any other method is a single point on those. This sort of step hasn't been checked against measurements. In a related check of 14 measured bonds of H, O, Cl and I atoms to metals, r²SCAN+rVV10 overbound by a mean 12% (28% in the four with a halogen), where RPBE erred by 5%. RPBE has no dispersion term, so can put a state that dispersion binds, as it does a large adsorbed molecule, far too high. The methods' agreement is therefore also counted without it. Each member's path starts from just one arrangement. So a difference of several tenths of an eV, or as much as a barrier itself, may only reflect the side from which the ligand comes, or a missed path."], "members": [{"member": "1", "note": "Its own record lists a doubt.", "r²SCAN+rVV10": 0.05, "rev-vdW-DF2": 0.06, "RPBE": 0.07}, {"member": "4", "note": "Its own record lists a doubt. Its path ends 0.27 eV above the lowest adsorbed product found.", "r²SCAN+rVV10": 0.03, "rev-vdW-DF2": 0.03, "RPBE": 0.03}], "agreement": {"margin": 0.03, "all methods but RPBE": {"on_each_member's_sign": {"agree": 1, "disagree": 0, "too_close_to_tell": 1}, "on_each_pair's_order": {"agree": 0, "disagree": 0, "too_close_to_tell": 1}}, "all methods": {"on_each_member's_sign": {"agree": 1, "disagree": 0, "too_close_to_tell": 1}, "on_each_pair's_order": {"agree": 0, "disagree": 0, "too_close_to_tell": 1}}, "rev-vdW-DF2 against r²SCAN+rVV10": {"on_each_member's_sign": {"agree": 1, "disagree": 0, "too_close_to_tell": 1}, "on_each_pair's_order": {"agree": 0, "disagree": 0, "too_close_to_tell": 1}, "mean_difference": 0.005, "mean_absolute_difference_as_percent_of_the_mean_size": 12.5, "mean_absolute_difference_in_changes_between_members_as_percent_of_their_mean_size": null}, "RPBE against r²SCAN+rVV10": {"on_each_member's_sign": {"agree": 1, "disagree": 0, "too_close_to_tell": 1}, "on_each_pair's_order": {"agree": 0, "disagree": 0, "too_close_to_tell": 1}, "mean_difference": 0.01, "mean_absolute_difference_as_percent_of_the_mean_size": 25.0, "mean_absolute_difference_in_changes_between_members_as_percent_of_their_mean_size": null}}}, {"quantity": "the reaction energy of the ligand's uptake, to the lowest adsorbed product found, in eV", "methods_and_checks": ["Plane-wave PAW DFT on slabs in the DFT code, with no zero-point terms. A learned potential proposed the structures, r²SCAN+rVV10 converged them, and any other method is a single point on those. This sort of step hasn't been checked against measurements. In a related check of 14 measured bonds of H, O, Cl and I atoms to metals, r²SCAN+rVV10 overbound by a mean 12% (28% in the four with a halogen), where RPBE erred by 5%. RPBE has no dispersion term, so can put a state that dispersion binds, as it does a large adsorbed molecule, far too high. The methods' agreement is therefore also counted without it."], "members": [{"member": "1", "note": "Its own record lists a doubt.", "r²SCAN+rVV10": -0.11, "rev-vdW-DF2": -0.13, "RPBE": -0.18}, {"member": "4", "note": "Its own record lists a doubt.", "r²SCAN+rVV10": -0.32, "rev-vdW-DF2": -0.34, "RPBE": -0.42}], "agreement": {"margin": 0.03, "all methods but RPBE": {"on_each_member's_sign": {"agree": 2, "disagree": 0}, "on_each_pair's_order": {"agree": 1, "disagree": 0}}, "all methods": {"on_each_member's_sign": {"agree": 2, "disagree": 0}, "on_each_pair's_order": {"agree": 1, "disagree": 0}}, "rev-vdW-DF2 against r²SCAN+rVV10": {"on_each_member's_sign": {"agree": 2, "disagree": 0}, "on_each_pair's_order": {"agree": 1, "disagree": 0}, "mean_difference": -0.02, "mean_absolute_difference_as_percent_of_the_mean_size": 9.3, "mean_absolute_difference_in_changes_between_members_as_percent_of_their_mean_size": 0.0}, "RPBE against r²SCAN+rVV10": {"on_each_member's_sign": {"agree": 2, "disagree": 0}, "on_each_pair's_order": {"agree": 1, "disagree": 0}, "mean_difference": -0.085, "mean_absolute_difference_as_percent_of_the_mean_size": 39.5, "mean_absolute_difference_in_changes_between_members_as_percent_of_their_mean_size": 14.3}}}, {"quantity": "the desorption energy of the lowest adsorbed product found, in eV", "methods_and_checks": ["Plane-wave PAW DFT on slabs in the DFT code, with no zero-point terms. A learned potential proposed the structures, r²SCAN+rVV10 converged them, and any other method is a single point on those. This sort of step hasn't been checked against measurements. In a related check of 14 measured bonds of H, O, Cl and I atoms to metals, r²SCAN+rVV10 overbound by a mean 12% (28% in the four with a halogen), where RPBE erred by 5%. RPBE has no dispersion term, so can put a state that dispersion binds, as it does a large adsorbed molecule, far too high. The methods' agreement is therefore also counted without it."], "members": [{"member": "1", "note": "Its own record lists a doubt.", "r²SCAN+rVV10": 3.93, "rev-vdW-DF2": 3.2, "RPBE": 1.98}, {"member": "4", "note": "Its own record lists a doubt.", "r²SCAN+rVV10": 3.93, "rev-vdW-DF2": 3.23, "RPBE": 1.87}], "agreement": {"margin": 0.03, "all methods but RPBE": {"on_each_member's_sign": {"agree": 2, "disagree": 0}, "on_each_pair's_order": {"agree": 0, "disagree": 0, "too_close_to_tell": 1}}, "all methods": {"on_each_member's_sign": {"agree": 2, "disagree": 0}, "on_each_pair's_order": {"agree": 0, "disagree": 0, "too_close_to_tell": 1}}, "rev-vdW-DF2 against r²SCAN+rVV10": {"on_each_member's_sign": {"agree": 2, "disagree": 0}, "on_each_pair's_order": {"agree": 0, "disagree": 0, "too_close_to_tell": 1}, "mean_difference": -0.715, "mean_absolute_difference_as_percent_of_the_mean_size": 18.2, "mean_absolute_difference_in_changes_between_members_as_percent_of_their_mean_size": null}, "RPBE against r²SCAN+rVV10": {"on_each_member's_sign": {"agree": 2, "disagree": 0}, "on_each_pair's_order": {"agree": 0, "disagree": 0, "too_close_to_tell": 1}, "mean_difference": -2.0, "mean_absolute_difference_as_percent_of_the_mean_size": 51.0, "mean_absolute_difference_in_changes_between_members_as_percent_of_their_mean_size": null}}}, {"quantity": "the reaction energy, to the product in the gas, in eV", "methods_and_checks": ["Plane-wave PAW DFT on slabs in the DFT code, with no zero-point terms. A learned potential proposed the structures, r²SCAN+rVV10 converged them, and any other method is a single point on those. This sort of step hasn't been checked against measurements. In a related check of 14 measured bonds of H, O, Cl and I atoms to metals, r²SCAN+rVV10 overbound by a mean 12% (28% in the four with a halogen), where RPBE erred by 5%. RPBE has no dispersion term, so can put a state that dispersion binds, as it does a large adsorbed molecule, far too high. The methods' agreement is therefore also counted without it."], "members": [{"member": "1", "note": "Its own record lists a doubt.", "r²SCAN+rVV10": 3.82, "rev-vdW-DF2": 3.07, "RPBE": 1.8}, {"member": "4", "note": "Its own record lists a doubt.", "r²SCAN+rVV10": 3.61, "rev-vdW-DF2": 2.89, "RPBE": 1.45}], "agreement": {"margin": 0.03, "all methods but RPBE": {"on_each_member's_sign": {"agree": 2, "disagree": 0}, "on_each_pair's_order": {"agree": 1, "disagree": 0}}, "all methods": {"on_each_member's_sign": {"agree": 2, "disagree": 0}, "on_each_pair's_order": {"agree": 1, "disagree": 0}}, "rev-vdW-DF2 against r²SCAN+rVV10": {"on_each_member's_sign": {"agree": 2, "disagree": 0}, "on_each_pair's_order": {"agree": 1, "disagree": 0}, "mean_difference": -0.735, "mean_absolute_difference_as_percent_of_the_mean_size": 19.8, "mean_absolute_difference_in_changes_between_members_as_percent_of_their_mean_size": 14.3}, "RPBE against r²SCAN+rVV10": {"on_each_member's_sign": {"agree": 2, "disagree": 0}, "on_each_pair's_order": {"agree": 1, "disagree": 0}, "mean_difference": -2.09, "mean_absolute_difference_as_percent_of_the_mean_size": 56.3, "mean_absolute_difference_in_changes_between_members_as_percent_of_their_mean_size": 66.7}}}]}